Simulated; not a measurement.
{"formula": "ErZnSn2", "space_group": "P4/nmm", "property": "plasma frequency and Fermi velocity", "method": {"name": "r²SCAN", "program": "Our DFT code and BoltzTraP2 26.3.1", "known_error": "In our tests on 28 metals, its plasma frequencies missed the measured ones by 13% in the median and were mostly too high, most of all in the magnets Fe and FeSn, at 1.7 and 2.6 times the measured."}, "notes": ["BoltzTraP2 interpolated the bands from 720 irreducible k-points. The sums over the Fermi surface are at 300 K, without spin–orbit coupling. The plasma frequency is Drude's, unscreened. All electrons are taken to have one mean free path λ, which isn't calculated. Correlations that make electrons heavier are left out.", "The remaining notes are on the crystal's structure and ground state.", "Er is calculated as trivalent, with its 4f electrons held in the core, so their moment and levels are left out. Its PAW file is pslibrary's, regenerated with an added f projector that was set by agreement with VASP.", "r²SCAN puts grey tin, the reference for Sn, about 0.1 eV per atom too far below white tin, the metal (against the real difference in Mehl et al., arXiv:2010.07168). So a metal's formation energy can be about 0.1 eV too high for each Sn atom, as our fit to measured intermetallics also finds, with a wide scatter. That changes its energy above the hull only where elemental Sn is a competing phase.", "The ground state's values with spin–orbit coupling are our DFT code's without it, plus the changes that VASP finds in r²SCAN, since our DFT code can't add it with our PAW files that hold 4f electrons in the core."], "structure": {"origin_choice": 2, "cell": {"a": 4.309, "c": 9.774}, "sites": [["Er", "2c", 0.25, 0.25, 0.2494], ["Zn", "2a", 0.75, 0.25, 0], ["Sn", "2b", 0.75, 0.25, 0.5], ["Sn", "2c", 0.25, 0.25, 0.819]], "relaxed_in": "r²SCAN", "starting_structure": "a calculated one from the Open Quantum Materials Database"}, "values": {"plasma_frequency_eV": 5.37, "rms_fermi_velocity_1e5_m_per_s": 8.27, "resistivity_times_mean_free_path_1e-16_ohm_m2": 15.1, "lowest_plasma_frequency_eV": 4.13, "highest_plasma_frequency_eV": 5.89, "resistivity_times_mean_free_path_along_best_axis_1e-16_ohm_m2": 13.0, "resistivity_times_mean_free_path_along_worst_axis_1e-16_ohm_m2": 22.3}, "ground_state": {"method": "r²SCAN", "program": "our DFT code", "energy_above_hull_meV_per_atom": 31, "magnetic_order_without_4f_moments": "none"}, "notes_on_the_results": {"notes": ["The plasma frequency is 5.89 eV in the ab plane and 4.13 along c, with a root mean square of 5.37. On their own k-mesh, these sums have 0.37 states per eV and atom at the Fermi level.", "The resistivity times λ is 13.0 × 10⁻¹⁶ Ω m² in the ab plane and 22.3 along c, with a harmonic mean of 15.1."]}, "run_times": {"this_property": ["Our DFT code, r²SCAN single point with band energies, 2 runs (8 atoms, 256 k-points): 16 s (bands at 50 k-points) and 17 s (bands at 126 k-points) on 4 vCPUs (AMD EPYC).", "Our DFT code, r²SCAN single point with band energies, 5 runs (8 atoms, 256 k-points): from 11 s (bands at 320 k-points) to 17 s (bands at 720 k-points) on 16 vCPUs (AMD EPYC), summing to 70 s.", "BoltzTraP2, band interpolation and Boltzmann transport, 4 runs (8 atoms, 4 bands): from 7 s (50 irreducible k-points) to 12 s (720 irreducible k-points) on 4 vCPUs (AMD EPYC), summing to 35 s.", "Together these used 23 vCPU-minutes."]}}